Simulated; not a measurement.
{"title": "Pt dissolved in W₂C", "series": ["Guests in W₂C, between the sites", "Guests in W₂C, on the C site", "Guests in W₂C, on the W site", "Pt in conducting carbides, between the sites", "Pt in conducting carbides, on a metal's site", "Pt in conducting carbides, on a non-metal's site"], "method": "Plane-wave PAW DFT in our DFT code, in a neutral periodic cell of the ideal crystal, of fixed size, at 0 K, with no zero-point energy or spin–orbit coupling. The learned potential PET-OMat-S 1.0 proposed starting structures, and gives none of the values. r²SCAN relaxed them with quicker settings: a 2×2×2 k-mesh, a smearing of 0.2 eV, coarser grids, larger cores for a host's late metals, and plane waves that fade out around 390 eV. r²SCAN's energies are single points at those structures, on a 6×6×6 mesh (interpolated from a coarser one) with that cutoff at 570 eV and a search for lower electronic and magnetic states, and are extrapolated from a smearing of 0.1 eV to none. PBEsol, RPBE and optB86b-vdW gave single points on the coarse mesh, with spin only where r²SCAN has moments and with those structures stretched to each one's own lattice, and take r²SCAN's correction for the mesh.", "definitions": "A solution energy is that of putting one guest atom in the crystal, and is positive where that costs energy. The guest comes from face-centred cubic Pt. A removed host atom goes to a reservoir at either of two limits. Each is where the host meets that pure element (body-centred cubic W; diamond) or, if that comes first, where the other element's vacancies cost nothing. Each method has its own limits, which are named as in r²SCAN. These are outer bounds, which ignore antisites, the host's other compounds and any that the guest would form. A relaxation volume is by how much the defect would swell the crystal at a fixed shape (which the bulk modulus also assumes), from the cell's pressure. The strain energy is roughly what that swelling would take off the solution energy, and hasn't been taken off. A route's highest saddle includes the making of any vacancy, and so is its activation energy in equilibrium, along its easiest direction. Routes and sites that aren't listed aren't compared, and may be lower.", "known_errors": "These solution energies haven't been checked against measurements. Interstitials' barriers in compounds haven't been checked against measurements. In compounds, activation energies were on average 51% off the measured ones, and 9 of 10 were too high. That misses our mark for the values. In tests, a final mesh 1.6 times as dense moved 9 solution energies by 0.03 eV on average (0.9% of their size, and 0.06 eV at most). Cells of twice the size moved 15 solution energies by 0.05 eV on average (1.4% of their size, and 0.19 eV at most). VASP in our DFT code's place moved 9 solution energies by 0.01 eV on average (0.3% of their size, and 0.03 eV at most).", "host": {"name": "W₂C", "structure": "ε-Fe₂N type, a hexagonal metal with half its octahedral holes filled", "space_group": "P-31m (162)", "r²SCAN lattice constants, Å": [5.226, 5.226, 4.745], "r²SCAN bulk modulus, GPa": 352, "supercell": "108 sites, at least 11.48 Å from their images", "formation energy, eV per atom": {"r²SCAN": -0.03, "PBEsol": -0.08, "RPBE": -0.05, "optB86b-vdW": -0.07}, "r²SCAN mean Bader charges, e": {"W": 0.89, "C": -1.78}, "r²SCAN chemical potentials, in eV from the pure elements'": {"W-rich": {"W": 0.0, "C": -0.08}, "C-rich": {"W": -0.04, "C": 0.0}}}, "sites": {"on the W site": {"solution energy, eV": {"against pure W": {"r²SCAN": 1.32, "PBEsol": 1.46, "RPBE": 1.34, "optB86b-vdW": 1.39}, "W-rich": {"r²SCAN": 1.32, "PBEsol": 1.44, "RPBE": 1.31, "optB86b-vdW": 1.37}, "C-rich": {"r²SCAN": 1.28, "PBEsol": 1.34, "RPBE": 1.26, "optB86b-vdW": 1.29}}, "agreement": "r²SCAN, PBEsol, RPBE and optB86b-vdW put its value against pure W from 1.32 to 1.46 eV, a spread of 11% of r²SCAN's value.", "in r²SCAN": {"guest's nearest atoms' distances, Å": {"C": [2.12, 2.26, 2.27], "W": [2.75]}, "guest's Bader charge, e": -0.45, "guest's Bader volume, Å³": 17.1, "guest's moment, μB": 0.0, "relaxation volume, Å³": 2.0, "those distances in the perfect crystal, Å": {"C": [2.1, 2.12, 2.12]}, "guest's distance from the site, Å": 0.39, "largest move of a host atom, Å": 0.22, "strain energy of the fixed cell, eV": 0.0, "atoms around the guest (x y z from it, Å)": "C -0.98 -1.71 0.79; C -1.01 1.32 -1.53; C 1.65 -0.22 -1.53; W 0.86 1.48 2.15; W -1.86 -0.26 2.05; W 0.71 -1.74 2.05; W -0.15 2.82 -0.32; W 2.52 1.27 -0.32; W -2.72 1.33 -0.33; W 2.52 -1.69 -0.33; W 0.76 1.31 -2.68; W -2.79 -1.74 -0.26; W -0.11 -3.29 -0.26; W -1.87 -0.10 -2.77; W 0.85 -1.68 -2.77; C 1.64 2.83 0.79"}}, "on the C site": {"solution energy, eV": {"against pure C": {"r²SCAN": 4.63, "PBEsol": 4.98, "RPBE": 4.66, "optB86b-vdW": 4.69}, "W-rich": {"r²SCAN": 4.55, "PBEsol": 4.77, "RPBE": 4.56, "optB86b-vdW": 4.54}, "C-rich": {"r²SCAN": 4.63, "PBEsol": 4.98, "RPBE": 4.66, "optB86b-vdW": 4.69}}, "agreement": "r²SCAN, PBEsol, RPBE and optB86b-vdW put its value against pure C from 4.63 to 4.98 eV, a spread of 8% of r²SCAN's value.", "in r²SCAN": {"guest's nearest atoms' distances, Å": {"W": [2.38, 2.38, 2.38, 2.92, 2.92, 2.92, 2.95, 2.95, 2.95]}, "guest's Bader charge, e": -1.25, "guest's Bader volume, Å³": 18.2, "guest's moment, μB": 0.0, "relaxation volume, Å³": 15.0, "those distances in the perfect crystal, Å": {"W": [2.1, 2.1, 2.1, 2.1, 2.1, 2.1]}, "guest's distance from the site, Å": 1.28, "largest move of a host atom, Å": 0.65, "strain energy of the fixed cell, eV": 0.18, "atoms around the guest (x y z from it, Å)": "W 1.18 -2.05 0.28; W -2.37 0.00 0.28; W 1.18 2.05 0.28; W -0.81 -1.40 2.44; W 1.61 0.00 2.44; W -0.81 1.40 2.44; W -0.90 -1.56 -2.33; W -0.90 1.57 -2.33; W 1.81 0.00 -2.33; C -2.65 -1.52 -1.11; C 0.01 -3.05 -1.11; C -2.65 1.52 -1.11; C 0.01 3.06 -1.11; C 2.64 -1.53 -1.11; C 2.64 1.53 -1.11; C 0.00 0.00 -3.41; W -1.71 -2.96 0.12; W -1.71 2.96 0.12; W 3.42 0.00 0.12", "each Wyckoff site's energy over the lowest, with the quicker settings, eV": [["1a", 0.0], ["2d", 0.55]]}}, "added, as an interstitial": {"solution energy, eV": {"r²SCAN": 4.46, "PBEsol": 4.52, "RPBE": 4.54, "optB86b-vdW": 4.32}, "agreement": "r²SCAN, PBEsol, RPBE and optB86b-vdW put it from 4.32 to 4.54 eV, a spread of 5% of r²SCAN's value.", "in r²SCAN": {"form": "The guest lies off the sites, 2.11 Å from the nearest.", "guest's nearest atoms' distances, Å": {"C": [2.16, 2.16], "W": [2.53, 2.53, 2.53, 2.53, 2.53, 2.53]}, "guest's Bader charge, e": -0.56, "guest's Bader volume, Å³": 15.1, "guest's moment, μB": 0.0, "relaxation volume, Å³": 15.8, "atoms around the guest (x y z from it, Å)": "C 0.00 0.00 -2.16; C 0.00 0.00 2.16; W 1.05 -1.82 1.41; W 1.05 1.82 1.41; W -1.05 -1.82 -1.41; W -2.10 0.00 1.41; W -1.05 1.82 -1.41; W 2.10 0.00 -1.41; C 0.00 -3.02 0.00; C 2.62 -1.51 0.00; C -2.62 -1.51 0.00; C -2.62 1.51 0.00; C 2.62 1.51 0.00; C 0.00 3.02 0.00", "strain energy of the fixed cell, eV": 0.2}}}, "compared": {"W-rich": {"lowest of these sites": {"r²SCAN": "W site", "PBEsol": "W site", "RPBE": "W site", "optB86b-vdW": "W site"}, "each route's highest saddle over the guest on its lowest site, eV": {"as an interstitial": {"r²SCAN": 4.82, "PBEsol": 4.7, "RPBE": 4.77, "optB86b-vdW": 4.55}, "by W vacancies": {"r²SCAN": 4.0, "PBEsol": 4.49, "RPBE": 3.95, "optB86b-vdW": 4.24}}, "lowest of these routes": {"r²SCAN": "by W vacancies", "PBEsol": "by W vacancies", "RPBE": "by W vacancies", "optB86b-vdW": "by W vacancies"}}, "C-rich": {"lowest of these sites": {"r²SCAN": "W site", "PBEsol": "W site", "RPBE": "W site", "optB86b-vdW": "W site"}, "each route's highest saddle over the guest on its lowest site, eV": {"as an interstitial": {"r²SCAN": 4.86, "PBEsol": 4.81, "RPBE": 4.83, "optB86b-vdW": 4.62}, "by W vacancies": {"r²SCAN": 3.96, "PBEsol": 4.38, "RPBE": 3.9, "optB86b-vdW": 4.16}}, "lowest of these routes": {"r²SCAN": "by W vacancies", "PBEsol": "by W vacancies", "RPBE": "by W vacancies", "optB86b-vdW": "by W vacancies"}}}, "run_times": ["r²SCAN relaxation of the perfect supercell, in our DFT code (108 atoms): 67 s on 16 vCPUs (AMD EPYC).", "r²SCAN single points at the full cutoff, on the fine mesh with a search for lower electronic states, and on the coarse mesh, in our DFT code, 8 runs (108 to 109 atoms): 456 to 1,211 s each on 32 vCPUs (AMD EPYC, Intel Xeon).", "single points in PBEsol, RPBE, optB86b-vdW, in our DFT code, 4 runs (108 to 109 atoms): 149 to 2,205 s each on 8 vCPUs (AMD EPYC, Intel Xeon).", "relaxations of a reference crystal or molecule in each functional, in our DFT code, 8 runs (1 to 9 atoms): 9 to 87 s each on 8 vCPUs (AMD EPYC, Intel Xeon).", "a search for single sites' forms with the learned potential PET-OMat-S 1.0, which only proposes structures, 2 runs (108 atoms): 88 to 215 s each on 4 vCPUs (AMD EPYC).", "r²SCAN relaxations of one site, in our DFT code, 2 runs (108 atoms): 189 to 251 s each on 8 vCPUs (AMD EPYC, Intel Xeon).", "a search for forms and paths with the learned potential PET-OMat-S 1.0, which only proposes structures, 2 runs (109 atoms): 1,593 to 3,431 s each on 8 vCPUs (AMD EPYC, Intel Xeon).", "a stretch of the search for the lowest path, which is many r²SCAN relaxations and elastic bands, in our DFT code, 3 runs (109 atoms): 2,596 to 2,871 s each on 16 vCPUs (AMD EPYC, Intel Xeon)."]}